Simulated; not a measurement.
{"material": "amorphous Zn₅₁Sn₂₈Ga₂₁ oxide", "nominal_atomic_percent": {"Ga": 8.81, "O": 58.07, "Sn": 11.74, "Zn": 21.38}, "how_its_cells_were_made": "The learned potential PET-MAD-S 1.6 cooled 6 melts of about 99 atoms (starting temperature 3200 to 3900 K) at 71 to 85 K/ps, with its pressure corrected to DFT's, to 45% of their starting temperature, and then to 300 K in a few ps. VASP, in r²SCAN+rVV10 without spin, then relaxed each glass's atoms and volume at 0 K. Springs kept the hot anions from pairing. So fast a quench leaves more disorder than a real glass has, and the composition may really crystallise or unmix.", "cell": "Number 1 of 6. One cell's values scatter about the glass's.", "atoms_in_the_cell": {"Ga": 8, "O": 57, "Sn": 12, "Zn": 21}, "structure": {"method": "A learned potential's quench, last relaxed in r²SCAN+rVV10 by our DFT code.", "cubic_cell_side_angstrom": 10.556, "positions_angstrom": {"Ga": [[7.39, 1.93, 4.18], [7.96, 6.54, 9.97], [1.72, 5.52, 9.26], [4.22, 3.01, 10.09], [5.98, 8.42, 8.57], [3.94, 5.42, 1.08], [2.48, 2.54, 4.64], [6.82, 4.84, 1.75]], "O": [[3.3, 7.93, 3.05], [4.35, 3.96, 6.69], [6.88, 4.67, 3.6], [0.44, 6.68, 3.7], [4.3, 6.02, 4.67], [0.03, 1.39, 7.3], [8.25, 6.06, 1.19], [1.19, 7.27, 8.79], [3.41, 0.58, 3.35], [0.85, 1.69, 4.35], [5.04, 3.82, 1.3], [5.91, 9.07, 4.92], [0.97, 4.25, 8.07], [3.16, 5.93, 8.01], [7.64, 2.14, 8.08], [8.41, 7.37, 4.49], [9.23, 4.03, 5.76], [5.18, 0.64, 8.04], [10.4, 4.27, 2.41], [6.4, 5.67, 6.25], [2.84, 9.35, 8.73], [8.64, 8.21, 9.86], [0.12, 2.78, 10.53], [8.18, 0.5, 0.14], [2.98, 9.51, 5.83], [5.48, 6.37, 1.43], [2.97, 9.81, 0.79], [0.24, 9.78, 9.68], [6.27, 1.38, 2.86], [2.97, 4.41, 10.32], [3.19, 7.11, 0.21], [4.09, 3.12, 3.93], [6.28, 6.66, 9.14], [4.75, 7.75, 7.31], [0.14, 9.63, 4.52], [2.62, 5.14, 2.31], [0.01, 0.46, 1.72], [0.32, 8.1, 1.25], [8.61, 5.05, 9.02], [5.33, 9.2, 10.11], [7.36, 9.37, 7.81], [2.93, 1.86, 9.28], [7.79, 3.47, 0.77], [1.81, 4.3, 4.87], [8.4, 9.6, 2.39], [8.29, 0.72, 5.35], [5.52, 3.83, 9.0], [5.75, 9.23, 2.32], [2.65, 1.6, 6.24], [1.79, 6.92, 5.81], [9.57, 6.9, 6.91], [6.4, 2.71, 5.52], [2.55, 2.29, 1.64], [0.63, 9.05, 6.93], [5.0, 1.41, 0.36], [8.91, 2.16, 3.22], [0.62, 5.47, 0.22]], "Sn": [[1.39, 3.84, 1.25], [2.4, 6.25, 3.96], [9.54, 9.54, 0.7], [4.45, 8.21, 1.32], [1.67, 8.5, 10.36], [5.12, 5.53, 7.87], [10.35, 7.77, 5.27], [4.47, 2.01, 2.31], [3.96, 0.15, 9.7], [1.04, 0.27, 5.95], [2.56, 8.01, 7.26], [5.36, 4.33, 4.91]], "Zn": [[7.24, 8.44, 3.41], [6.82, 0.08, 1.5], [9.62, 0.29, 3.5], [7.2, 9.92, 6.02], [4.09, 9.46, 4.05], [8.14, 5.55, 5.08], [4.0, 0.31, 6.65], [1.84, 0.46, 2.16], [9.48, 4.43, 0.17], [10.19, 6.37, 1.97], [5.74, 2.43, 7.36], [7.43, 3.43, 9.45], [9.23, 2.01, 1.25], [2.36, 4.5, 6.7], [9.82, 5.05, 7.41], [0.98, 2.23, 8.8], [7.63, 0.39, 8.87], [8.96, 2.21, 6.62], [5.49, 7.34, 5.48], [9.94, 8.35, 8.33], [10.27, 3.44, 4.15]]}}, "density": {"method": "The volume that VASP's r²SCAN+rVV10 gave after the learned potential's quench.", "known_error": "It was 4% from the measured density (root mean square) in 45 oxide glasses and dense films.", "g_per_cm3": 6.02}, "thermal_conductivity": {"method": "Calculated by the harmonic theory of Allen and Feldman, in r²SCAN+rVV10 without spin, by our plane-wave PAW DFT code. That relaxed the cell's atoms again at its volume, to 0.003 eV/Å, and found its force constants by perturbation theory, at 500 eV and Γ. They were interpolated to 4×4×4 wavevectors, with the long-ranged forces of the Born charges. A mode's diffusivity sums its couplings to the others by the heat flux, and we gave that sum's delta function a Gaussian's standard deviation of 1 meV, which is four spacings of the lower half of the modes. The modes have Bose–Einstein statistics, and the structure is frozen at every temperature. Anharmonicity, the long free paths of sound waves, any electrons' heat and a film's interfaces are left out.", "known_error": "It usually reads low, and it failed its check on films. For about 55 bulk oxide glasses at room temperature, it gave a median 0.8 of the measured value, and 0.65 to 1.1 for eight in ten. About a quarter of those were measured as diffusivities, which we multiplied by our own heat capacities. For 19 oxide and nitride films the median was 0.8 too, but that range was 0.5 to 1.6, and it predicted the changes between one laboratory's films no better than assuming none. In–Zn and In–Ga–Zn oxides read 0.45 to 0.75, and no oxide of Hf or Zr could be checked. Other temperatures are nearly unchecked, and the cold values can be much lower still, as Si₃N₄'s was at 100 K.", "at_300_k_w_per_m_k": 0.847, "along_x_y_and_z_at_300_k_w_per_m_k": [0.851, 0.849, 0.842], "by_temperature_w_per_m_k": {"100 K": 0.463, "150 K": 0.619, "200 K": 0.725, "250 K": 0.797, "300 K": 0.847, "400 K": 0.908, "500 K": 0.941, "600 K": 0.96}}, "dielectric_response": {"method": "Perturbation theory in r²SCAN+rVV10 by our DFT code, on a shifted 2×2×2 mesh, with the ions' part from the harmonic modes at Γ. One soft mode can dominate that part in a cell.", "known_error": "These weren't themselves checked against measurements. In 356 oxide cells both constants were a median 2% above those of a method in VASP, whose static constant erred by about 25% against measured oxides. That one was 1.6 to 1.8 times too high for five of nine films with much La or Zr, and only 0.4 to 0.6 of the four highest measured constants, those of Nb₂O₅, SrTa₂O₆, LaLuO₃ and a bismuth borate.", "electronic_dielectric_constant": 4.12, "static_dielectric_constant": 13.7, "mean_born_charges_e": {"Ga": 2.98, "O": -2.05, "Sn": 3.98, "Zn": 2.17}}, "run_times": ["r²SCAN+rVV10 relaxation, perturbation theory with a field and Allen–Feldman sums in our DFT code (98 atoms): 639 s on 16 vCPUs (AMD EPYC)."]}